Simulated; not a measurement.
{"formula": "HfCoZnAl", "space_group": "F-43m", "property": "magnetic ground state among collinear orders", "method": {"name": "r²SCAN", "program": "dft", "known_error": "On metals of V to Ni other than oxides and halides in our tests, it told rightly whether a magnet has a net moment or is an antiferromagnet in 82 of 96, made strong magnets' net moments 14% too large on average, and gave moments to 13 of 22 that have no magnetic order. Its competing phases and elements may have used any of our builds. Put on one zero, their energies agreed within 0.13 meV per atom in nine of ten, but about one magnetic run in fifty ended in another state."}, "notes": ["The moments are spins alone, and a site's is that within a sphere whose radius is about 0.4 of its atom's shortest bond.", "The values with spin–orbit coupling rest on a further run, with no atom moved and the spins started along c. All the others leave it out.", "r²SCAN puts the magnetic metals Cr, Fe and Co too low in energy beside many of their compounds, so one that has been made can seem unstable, most of all where that element is among its competing phases.", "Plain r²SCAN's moments in the antiferromagnetic metals that we tested were about right where the measured ones are large, but 1 to 2 μB too high where those are about 2 μB or less. Plain r²SCAN also gives moments, small or large, to many metals that have no magnetic order."], "caution": "Some of these results are doubtful; see the notes after them.", "structure": {"cell": {"a": 6.16}, "sites": [["Hf", "4a", 0, 0, 0], ["Co", "4c", 0.25, 0.25, 0.25], ["Zn", "4d", 0.75, 0.75, 0.75], ["Al", "4b", 0.5, 0.5, 0.5]], "relaxed_in": "r²SCAN", "starting_structure": "a calculated one from the Open Quantum Materials Database"}, "values": {"magnetic_order": "antiferromagnetic", "kind_of_order_is_decided_in_this_method": true, "net_moment_μB_per_formula_unit": 0.0, "site_moments_μB": {"Co": [1.09, -1.09]}, "with_spin_orbit": {"sizes_of_spin_moments_μB": {"Co": 1.1}}, "without_it_on_the_same_k_points": {"sizes_of_spin_moments_μB": {"Co": 1.1}}, "list_of_orders": [{"order": "the ground state's order (spins opposed in half of the Co–Co pairs at 4.35 Å and all at 6.15 Å)", "energy_meV_per_magnetic_atom": -53}, {"order": "spins opposed in 2/3 of the Co–Co pairs at 4.35 Å and 1/3 at 6.15 Å", "energy_meV_per_magnetic_atom": -8.9}, {"order": "spins opposed in 2/3 of the Co–Co pairs at 4.35 Å and none at 6.15 Å", "energy_meV_per_magnetic_atom": -0.3}, {"order": "parallel spins (0.9 μB on Co)", "energy_meV_per_magnetic_atom": 0}]}, "ground_state": {"method": "r²SCAN", "program": "dft", "energy_above_hull_meV_per_atom": 110}, "notes_on_the_results": {"notes": ["By their coarse meshes of k-points, the list's energies can be several meV off.", "Spins are opposed in half of the Co–Co pairs at 4.36 Å and in all at 6.16 Å. The spins form alternating (111) layers, 3.6 Å apart.", "This is the lowest state found from five collinear starts. The list's distances and energies, per Co, are from rougher runs with fewer k-points, on the structure relaxed from parallel spins. With the two compared states relaxed and with the full k-points, this state lies 59 meV per Co below parallel spins. The list leaves out the state without moments, which lies at +13.8.", "In its magnetic order, a distortion strains the crystal by up to 0.3% and shifts atoms by up to 0.01 Å, which is averaged out in the structure that is given."]}}